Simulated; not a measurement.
{"formula": "Co(VO)2(PO4)2", "space_group": "P2_1/c", "property": "effective masses", "method": {"name": "r²SCAN+U without spin–orbit coupling or phonons, as the bare bands' conductivity masses, averaged over each edge's carriers at 300 K", "program": "The DFT code and BoltzTraP2 26.3.1"}, "notes": ["A carrier's mass is the harmonic mean over directions.", "The distance to the next band is the least at one k-point, among the states within 0.1 eV of the edge.", "The moments are held in their order, which a real crystal may have lost at 300 K. Another order, even of nearly the same energy, can halve or double a heavy mass.", "Values are capped at 50 mₑ. A heavier mass is only rough, and the interpolation's noise can make it far too light.", "These masses can depend strongly on the U, and with the same U two codes differed by a quarter in one of our tests. Real carriers in such a crystal may hop as small polarons, which are left out.", "The remaining notes are on the crystal's structure and ground state.", "In our tests on oxides, the gap in r²SCAN with a U missed measured ones by 0.5 eV on average, and was about as often too wide as too narrow.", "r²SCAN+U can choose the wrong magnetic order, or give one to a crystal that really has none."], "caution": "Some of these results are doubtful; see the notes after them.", "structure": {"cell": {"a": 7.289, "b": 7.304, "c": 7.356, "beta": 119.97}, "sites": [["Co", "2a", 0, 0, 0], ["V", "4e", 0.2623, 0.2228, 0.4611], ["P", "4e", 0.252, 0.6234, 0.249], ["O", "4e", 0.0538, 0.7489, 0.1452], ["O", "4e", 0.2274, 0.0027, 0.9058], ["O", "4e", 0.2358, 0.1609, 0.2328], ["O", "4e", 0.2658, 0.5083, 0.0849], ["O", "4e", 0.4406, 0.7512, 0.3601]], "relaxed_in": "r²SCAN+U (U = 2.3 eV on Co and 1 eV on V)", "starting_structure": "a calculated one from the Materials Project"}, "values": {"electron_mass_mₑ": 19, "electron_masses_by_direction_mₑ": {"at 7° from [10−1]": 12, "at 8° from [101]": 20, "along b": 38}, "electron_density_of_states_mass_mₑ": 16, "effective_density_of_conduction_states_at_300_K_per_cm3": 1.6e+21, "distance_to_the_next_conduction_band_of_its_spin_eV": 0.0, "hole_mass_mₑ": 17, "hole_masses_by_direction_mₑ": {"along b": 6.0, "along a": "over 50", "normal to the ab plane": "over 50"}, "hole_density_of_states_mass_mₑ": 11, "effective_density_of_valence_states_at_300_K_per_cm3": 9.5e+20, "distance_to_the_next_valence_band_of_its_spin_eV": 0.0}, "ground_state": {"method": "r²SCAN+U", "program": "dft", "energy_above_hull_meV_per_atom": 0, "magnetic_order": "antiferromagnetic"}, "notes_on_the_results": {"notes": ["Holes: 6.05 mₑ along b, 67 along a and 3800 normal to the ab plane, with a harmonic mean of 16.6. Their density-of-states mass, with all bands and valleys, is 11.3 mₑ. At the edge's own wavevector, the next band of its spin lies 0.10 eV lower. Among the states within 0.1 eV of the edge, that vertical distance falls to zero.", "The gap of these bands, 1.76 eV, is well under HSE06's, 3.37, but HSE06 can overstate the gaps of such compounds, so either may be the nearer.", "The magnetic cell is twice as large as the crystal's primitive cell. That folds the bands, so the next band can be the same one, brought from another wavevector."], "on_the_method": {"known_error": "We have no test on magnets or on bands as narrow as its electrons' and holes', whose masses depend strongly on the functional and the U, and whose real carriers often hop as small polarons."}}, "run_times": {"this_property": ["r²SCAN+U single point with band energies, 8 runs (60 atoms, 72 k-points, spin-polarised): from 78 s (bands at 1 k-point) to 7.4 min (bands at 160 k-points) on 16 vCPUs (AMD EPYC), summing to 40 min.", "BoltzTraP2, band interpolation and Boltzmann transport (60 atoms, 24 bands, 190 irreducible k-points): 4 s on 4 vCPUs (AMD EPYC).", "Together these used 11 vCPU-hours."]}}